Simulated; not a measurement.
{"series": "A molecule breaks one of a surface atom's bonds (the etchant: H₂O; the proton's relay: none; the surface: Si₀.₅Ge₀.₅(100)-(2×1), with one H on each dimer atom; the site: 6; the atom's end groups: H; the atom's bonds to the solid: 3; the kind of bond: one to the solid)", "what_changes": "the bond", "about": "These values are gathered from the members' own records, and the series may have further members that aren't given here. A pair of members is compared in the methods that have both. The methods disagree on it if two put it in opposite orders, each by more than any stated margin, and it's otherwise too close to tell if one is within that margin. Signs are counted likewise. A percentage is null where the mean size is within the margin. Agreement between methods doesn't show that they're right.", "quantities": [{"quantity": "the barrier from the lowest earlier minimum on the surface to the saddle, in eV", "methods_and_checks": ["Plane-wave PAW DFT on slabs in VASP 6.6.1, with no zero-point terms. A learned potential proposed the structures, r²SCAN+rVV10 converged them, and any other method is a single point on those. Where 17 saddles from the same search were set against experiments, mostly for small molecules on silicon and metals, r²SCAN+rVV10's energy from the gas was off by 0.38 eV on average (70% of their mean size), and too low in 16. Against seven measured activation energies of eliminations from silanes, halodisilanes and germanes in the gas, r²SCAN+rVV10 with zero-point terms was off by 0.18 eV on average (8%), and missed our mark on the changes between like reactions (0.28 eV off, or about 100% of their mean size). On those molecules ωB97M-V (7%) and CCSD(T) (5%) met our marks. The highest step of one atom's removal didn't predict the measured activation energies of eight whole etches of Si and SiO₂, and missed our mark. Three of those, all by halogens or their atoms, had a stage for which no path to a stable product was found, and the other five were off by 0.8 eV on average (about 80%). These checks, and any counts of repeated searches, are from calculations in our DFT code, another code. The quickest 26 of 28 steps that were searched afresh in both codes had the same sort of outcome, though in one a search found only a part of the path. Their r²SCAN+rVV10 barriers and other energies differed by a mean 0.018 eV (under 2%), and by at most 0.05 eV but for two reaction energies (0.13 and 0.28 eV), whose searches probably found different products. The other 2 weren't compared. RPBE has no dispersion term, so can put a state that dispersion binds, as it does a large adsorbed molecule, far too high. The methods' agreement is therefore also counted without it. A value “on a cluster” is a hybrid's on the slab, corrected to the named method on a cluster that is cut from it, and so isn't independent of that hybrid's."], "agreement": {"margin": 0.03, "all methods but RPBE and ωB97M-V on a cluster": {"on_each_pair's_order": {"agree": 1, "disagree": 0}}, "all methods": {"on_each_pair's_order": {"agree": 1, "disagree": 0}}, "HSE06-D3(BJ) against r²SCAN+rVV10": {"on_each_pair's_order": {"agree": 1, "disagree": 0}, "mean_difference": 0.025, "mean_absolute_difference_as_percent_of_the_mean_size": 1.8}, "rev-vdW-DF2 against r²SCAN+rVV10": {"on_each_pair's_order": {"agree": 1, "disagree": 0}, "mean_difference": -0.09, "mean_absolute_difference_as_percent_of_the_mean_size": 6.6}, "RPBE against r²SCAN+rVV10": {"on_each_pair's_order": {"agree": 1, "disagree": 0}, "mean_difference": 0.02, "mean_absolute_difference_as_percent_of_the_mean_size": 1.5}}}, {"quantity": "the largest rise on the whole way from the reactants to the products, any desorption included, in eV", "methods_and_checks": ["Plane-wave PAW DFT on slabs in VASP 6.6.1, with no zero-point terms. A learned potential proposed the structures, r²SCAN+rVV10 converged them, and any other method is a single point on those. Where 17 saddles from the same search were set against experiments, mostly for small molecules on silicon and metals, r²SCAN+rVV10's energy from the gas was off by 0.38 eV on average (70% of their mean size), and too low in 16. Against seven measured activation energies of eliminations from silanes, halodisilanes and germanes in the gas, r²SCAN+rVV10 with zero-point terms was off by 0.18 eV on average (8%), and missed our mark on the changes between like reactions (0.28 eV off, or about 100% of their mean size). On those molecules ωB97M-V (7%) and CCSD(T) (5%) met our marks. The highest step of one atom's removal didn't predict the measured activation energies of eight whole etches of Si and SiO₂, and missed our mark. Three of those, all by halogens or their atoms, had a stage for which no path to a stable product was found, and the other five were off by 0.8 eV on average (about 80%). These checks, and any counts of repeated searches, are from calculations in our DFT code, another code. The quickest 26 of 28 steps that were searched afresh in both codes had the same sort of outcome, though in one a search found only a part of the path. Their r²SCAN+rVV10 barriers and other energies differed by a mean 0.018 eV (under 2%), and by at most 0.05 eV but for two reaction energies (0.13 and 0.28 eV), whose searches probably found different products. The other 2 weren't compared. RPBE has no dispersion term, so can put a state that dispersion binds, as it does a large adsorbed molecule, far too high. The methods' agreement is therefore also counted without it. A value “on a cluster” is a hybrid's on the slab, corrected to the named method on a cluster that is cut from it, and so isn't independent of that hybrid's."], "agreement": {"margin": 0.03, "all methods but RPBE and ωB97M-V on a cluster": {"on_each_pair's_order": {"agree": 1, "disagree": 0}}, "all methods": {"on_each_pair's_order": {"agree": 1, "disagree": 0}}, "HSE06-D3(BJ) against r²SCAN+rVV10": {"on_each_pair's_order": {"agree": 1, "disagree": 0}, "mean_difference": 0.025, "mean_absolute_difference_as_percent_of_the_mean_size": 1.8}, "rev-vdW-DF2 against r²SCAN+rVV10": {"on_each_pair's_order": {"agree": 1, "disagree": 0}, "mean_difference": -0.09, "mean_absolute_difference_as_percent_of_the_mean_size": 6.6}, "RPBE against r²SCAN+rVV10": {"on_each_pair's_order": {"agree": 1, "disagree": 0}, "mean_difference": 0.12, "mean_absolute_difference_as_percent_of_the_mean_size": 8.8}}}, {"quantity": "the saddle's energy from the gas, in eV", "methods_and_checks": ["Plane-wave PAW DFT on slabs in VASP 6.6.1, with no zero-point terms. A learned potential proposed the structures, r²SCAN+rVV10 converged them, and any other method is a single point on those. Where 17 saddles from the same search were set against experiments, mostly for small molecules on silicon and metals, r²SCAN+rVV10's energy from the gas was off by 0.38 eV on average (70% of their mean size), and too low in 16. Against seven measured activation energies of eliminations from silanes, halodisilanes and germanes in the gas, r²SCAN+rVV10 with zero-point terms was off by 0.18 eV on average (8%), and missed our mark on the changes between like reactions (0.28 eV off, or about 100% of their mean size). On those molecules ωB97M-V (7%) and CCSD(T) (5%) met our marks. The highest step of one atom's removal didn't predict the measured activation energies of eight whole etches of Si and SiO₂, and missed our mark. Three of those, all by halogens or their atoms, had a stage for which no path to a stable product was found, and the other five were off by 0.8 eV on average (about 80%). These checks, and any counts of repeated searches, are from calculations in our DFT code, another code. The quickest 26 of 28 steps that were searched afresh in both codes had the same sort of outcome, though in one a search found only a part of the path. Their r²SCAN+rVV10 barriers and other energies differed by a mean 0.018 eV (under 2%), and by at most 0.05 eV but for two reaction energies (0.13 and 0.28 eV), whose searches probably found different products. The other 2 weren't compared. RPBE has no dispersion term, so can put a state that dispersion binds, as it does a large adsorbed molecule, far too high. The methods' agreement is therefore also counted without it. A value “on a cluster” is a hybrid's on the slab, corrected to the named method on a cluster that is cut from it, and so isn't independent of that hybrid's."], "agreement": {"margin": 0.03, "all methods but RPBE and ωB97M-V on a cluster": {"on_each_pair's_order": {"agree": 1, "disagree": 0}}, "all methods": {"on_each_pair's_order": {"agree": 1, "disagree": 0}}, "HSE06-D3(BJ) against r²SCAN+rVV10": {"on_each_pair's_order": {"agree": 1, "disagree": 0}, "mean_difference": 0.05, "mean_absolute_difference_as_percent_of_the_mean_size": 4.5}, "rev-vdW-DF2 against r²SCAN+rVV10": {"on_each_pair's_order": {"agree": 1, "disagree": 0}, "mean_difference": -0.065, "mean_absolute_difference_as_percent_of_the_mean_size": 5.9}, "RPBE against r²SCAN+rVV10": {"on_each_pair's_order": {"agree": 1, "disagree": 0}, "mean_difference": 0.375, "mean_absolute_difference_as_percent_of_the_mean_size": 33.9}, "ωB97M-V on a cluster against r²SCAN+rVV10": {"on_each_pair's_order": {"agree": 1, "disagree": 0}, "mean_difference": 0.105, "mean_absolute_difference_as_percent_of_the_mean_size": 9.5}}}, {"quantity": "the adsorption energy, in eV", "methods_and_checks": ["Plane-wave PAW DFT on slabs in VASP 6.6.1, with no zero-point terms. A learned potential proposed the structures, r²SCAN+rVV10 converged them, and any other method is a single point on those. Where 17 saddles from the same search were set against experiments, mostly for small molecules on silicon and metals, r²SCAN+rVV10's energy from the gas was off by 0.38 eV on average (70% of their mean size), and too low in 16. Against seven measured activation energies of eliminations from silanes, halodisilanes and germanes in the gas, r²SCAN+rVV10 with zero-point terms was off by 0.18 eV on average (8%), and missed our mark on the changes between like reactions (0.28 eV off, or about 100% of their mean size). On those molecules ωB97M-V (7%) and CCSD(T) (5%) met our marks. The highest step of one atom's removal didn't predict the measured activation energies of eight whole etches of Si and SiO₂, and missed our mark. Three of those, all by halogens or their atoms, had a stage for which no path to a stable product was found, and the other five were off by 0.8 eV on average (about 80%). These checks, and any counts of repeated searches, are from calculations in our DFT code, another code. The quickest 26 of 28 steps that were searched afresh in both codes had the same sort of outcome, though in one a search found only a part of the path. Their r²SCAN+rVV10 barriers and other energies differed by a mean 0.018 eV (under 2%), and by at most 0.05 eV but for two reaction energies (0.13 and 0.28 eV), whose searches probably found different products. The other 2 weren't compared. RPBE has no dispersion term, so can put a state that dispersion binds, as it does a large adsorbed molecule, far too high. The methods' agreement is therefore also counted without it. A value “on a cluster” is a hybrid's on the slab, corrected to the named method on a cluster that is cut from it, and so isn't independent of that hybrid's."], "agreement": {"margin": 0.03, "all methods but RPBE and ωB97M-V on a cluster": {"on_each_pair's_order": {"agree": 0, "disagree": 0, "too_close_to_tell": 1}}, "all methods": {"on_each_pair's_order": {"agree": 0, "disagree": 0, "too_close_to_tell": 1}}, "HSE06-D3(BJ) against r²SCAN+rVV10": {"on_each_pair's_order": {"agree": 0, "disagree": 0, "too_close_to_tell": 1}, "mean_difference": 0.025, "mean_absolute_difference_as_percent_of_the_mean_size": 9.8}, "rev-vdW-DF2 against r²SCAN+rVV10": {"on_each_pair's_order": {"agree": 0, "disagree": 0, "too_close_to_tell": 1}, "mean_difference": 0.025, "mean_absolute_difference_as_percent_of_the_mean_size": 9.8}, "RPBE against r²SCAN+rVV10": {"on_each_pair's_order": {"agree": 0, "disagree": 0, "too_close_to_tell": 1}, "mean_difference": 0.355, "mean_absolute_difference_as_percent_of_the_mean_size": 139.2}}}, {"quantity": "the reaction energy, in eV"}]}